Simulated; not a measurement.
{"material": "amorphous Zr₇₄B₁₇Si₉", "family": "amorphous metals", "design": {"base": "Zr", "second": "B", "second_percent": 17, "third": "Si", "third_percent": 9, "fourth": null, "fourth_percent": 0}, "nominal_atomic_percent": {"B": 17.0, "Si": 9.0, "Zr": 74.0}, "method": "One cell of this glass, which learned potentials quenched from the melt and DFT then relaxed. One cell's values scatter about the glass's. So fast a quench leaves more disorder than a real glass has, and the composition may really crystallise or unmix. VASP then calculated the cells in r²SCAN at one k-point, without spin. A cell counts as relaxed if no force is over 0.15 eV/Å. For the moduli, our DFT code relaxed the atoms of this cell further, to a tolerance of 0.01 eV/Å, in r²SCAN at one k-point, at VASP's volume and with spin treated as in VASP. No atom moved by more than 0.04 Å. Our DFT code then relaxed the atoms again under each of six strains, at ±1%. A cell gives no moduli if an atom then moves by over 0.15 Å. One k-point is coarse for a metal, so a finer mesh could move the moduli either way. The moduli are Voigt's averages, an upper bound. Neighbours are counted within the mean of their solid-angle shells (but within 0.4 Å of the sum of their covalent radii for a pair of B or P with B, Si, P or Ge), and their means are over the atoms. The mean bond length averages each kind of bond's median. The formation energy is from the elements' crystals and molecules, whose runs had their own cutoff and k-meshes, with no correction.", "check_against_measurements": {"summary": "Against measurements on amorphous metals, this method's mean error, and its root-mean-square error in a change, were: density 3% high and 9% (31 cases); Young's modulus 9% low and 17% (58 cases, and 2 with no value). Over amorphous materials of all sorts, they were 1% high and 2% for 50 bond lengths, and 1% high and 13% for 53 coordination numbers. No formation energy or thermal conductivity was compared. Magnetisations were compared almost only for alloys rich in Fe, Co and Ni. The spins start parallel, so a dilute alloy can keep a moment here and really be no ferromagnet, as Co₄₅Y₅₅ did, with 0.12 T. Moduli for which DFT relaxed the atoms under strain, as here, weren't compared with measurements. In those that were, a learned potential proposed how the atoms shift, which relaxes them less fully, and so gives stiffer values. So this record's method is probably further below measured moduli, on average, than that comparison shows.", "properties": {"density": {"bar": "missed, with an error in a change of 9%, against a bar of 5.5% and 80% for predicting no change", "least_change_taken_as_resolved": "10%"}, "Young's modulus": {"bar": "unchecked", "least_change_taken_as_resolved": "22%"}}}, "atoms_in_the_cell": {"B": 18, "Si": 9, "Zr": 76}, "density_g_per_cm3": 6.127, "youngs_modulus_gpa": 89.079, "mean_coordination": 11.709, "mean_bond_length_angstrom": 3.011, "formation_energy_ev_per_atom": -0.249, "bulk_modulus_gpa": 102.112, "shear_modulus_gpa": 32.88, "failures": [], "structure_from_the_learned_potential": {"cubic_cell_side_angstrom": 12.601, "positions_angstrom": {"B": [[1.443, 5.811, 9.359], [4.601, 7.861, 12.389], [3.482, 6.852, 11.383], [8.647, 6.274, 5.4], [1.868, 6.447, 1.802], [2.101, 6.839, 5.812], [2.267, 7.168, 10.23], [2.745, 10.348, 11.294], [1.548, 4.031, 9.719], [3.3, 3.668, 5.506], [6.324, 11.379, 11.36], [8.436, 7.813, 4.653], [5.269, 6.633, 11.297], [4.059, 3.16, 6.98], [7.22, 2.338, 0.254], [3.314, 3.006, 3.924], [8.526, 4.943, 9.194], [0.764, 5.93, 5.229]], "Si": [[8.41, 0.162, 8.206], [10.787, 1.992, 5.51], [7.88, 11.42, 3.767], [1.268, 12.269, 7.582], [4.928, 2.128, 10.219], [11.436, 10.458, 5.11], [8.342, 8.963, 8.59], [6.237, 10.604, 5.731], [9.895, 8.514, 10.258]], "Zr": [[11.679, 4.656, 9.438], [11.099, 4.729, 0.279], [4.642, 10.333, 0.41], [9.45, 8.758, 0.279], [12.373, 5.51, 3.037], [3.006, 2.633, 11.991], [5.572, 2.904, 4.889], [2.997, 1.277, 5.863], [3.827, 5.04, 9.729], [6.762, 6.999, 0.869], [1.674, 3.679, 1.74], [2.969, 5.452, 3.923], [2.964, 1.062, 2.586], [6.84, 7.95, 6.52], [4.636, 5.617, 6.55], [3.986, 5.574, 0.653], [0.144, 7.06, 7.348], [11.277, 9.574, 8.132], [4.124, 7.918, 2.353], [2.883, 10.691, 3.298], [2.175, 8.438, 0.048], [1.312, 9.827, 6.117], [5.586, 1.303, 7.701], [1.209, 8.009, 3.75], [9.012, 3.469, 10.988], [9.365, 6.47, 2.81], [7.289, 4.685, 6.965], [9.553, 1.534, 0.422], [3.817, 11.131, 7.101], [5.286, 12.309, 3.823], [5.102, 3.275, 1.931], [6.995, 8.983, 11.184], [12.314, 7.38, 10.436], [0.086, 10.589, 2.477], [0.065, 1.022, 1.696], [0.055, 2.546, 11.423], [2.58, 1.891, 8.933], [5.357, 0.717, 0.328], [10.948, 12.363, 7.145], [10.857, 7.707, 5.208], [9.345, 2.815, 7.812], [11.207, 4.737, 5.98], [10.793, 2.977, 2.842], [6.453, 6.06, 3.983], [3.004, 7.576, 7.865], [1.357, 5.448, 11.866], [0.457, 0.133, 4.859], [4.296, 8.756, 10.123], [9.009, 6.217, 11.325], [10.295, 12.565, 3.593], [6.729, 9.081, 3.369], [12.206, 9.937, 11.432], [7.525, 1.397, 2.637], [4.192, 12.055, 10.244], [1.626, 9.848, 9.283], [8.903, 10.224, 6.155], [7.92, 0.78, 5.646], [0.307, 12.473, 10.144], [8.089, 4.242, 1.433], [12.531, 2.157, 7.691], [0.904, 3.103, 4.554], [1.84, 4.58, 7.18], [4.109, 8.579, 5.158], [12.089, 7.637, 1.094], [2.01, 12.055, 0.053], [7.711, 11.244, 0.896], [6.178, 4.107, 11.552], [10.384, 1.169, 9.992], [6.658, 6.572, 9.256], [9.195, 11.069, 10.345], [6.503, 10.837, 8.521], [9.634, 6.673, 7.954], [8.612, 3.767, 4.517], [9.807, 9.467, 3.083], [7.304, 0.897, 10.614], [10.84, 11.65, 0.439]]}}, "structure_relaxed_by_dft": {"cubic_cell_side_angstrom": 12.6, "positions_angstrom": {"B": [[1.407, 5.826, 9.351], [4.641, 7.781, 12.356], [3.551, 6.811, 11.307], [8.773, 6.259, 5.38], [1.884, 6.426, 1.786], [2.068, 6.895, 5.838], [2.266, 7.152, 10.231], [2.975, 10.261, 11.293], [1.462, 4.031, 9.643], [3.297, 3.664, 5.515], [6.336, 11.32, 11.325], [8.537, 7.811, 4.66], [5.286, 6.513, 11.288], [3.897, 3.269, 7.087], [7.166, 2.338, 0.343], [3.285, 3.012, 3.935], [8.831, 4.948, 9.111], [0.681, 5.998, 5.239]], "Si": [[8.352, 0.293, 8.253], [10.839, 2.031, 5.443], [7.888, 11.38, 3.772], [1.258, 12.293, 7.619], [4.812, 2.112, 10.383], [11.407, 10.531, 5.128], [8.265, 8.992, 8.627], [6.182, 10.537, 5.652], [9.941, 8.607, 10.21]], "Zr": [[11.601, 4.69, 9.414], [11.078, 4.889, 0.256], [4.696, 10.234, 0.374], [9.513, 8.744, 0.257], [12.322, 5.447, 3.057], [2.905, 2.486, 12.196], [5.567, 2.99, 4.907], [3.077, 1.333, 5.939], [3.818, 4.905, 9.663], [6.8, 6.938, 0.804], [1.657, 3.73, 1.806], [2.979, 5.484, 3.992], [2.905, 1.026, 2.602], [6.873, 7.931, 6.525], [4.711, 5.592, 6.625], [3.965, 5.549, 0.663], [0.127, 7.076, 7.409], [11.357, 9.702, 8.129], [4.204, 7.891, 2.335], [2.857, 10.654, 3.398], [2.224, 8.379, 12.573], [1.318, 9.831, 6.108], [5.733, 1.897, 7.948], [1.329, 7.976, 3.689], [8.934, 3.518, 11.046], [9.437, 6.428, 2.783], [7.449, 4.766, 6.859], [9.456, 1.523, 0.411], [3.833, 11.141, 7.013], [5.303, 12.049, 3.502], [5.029, 3.217, 1.962], [7.024, 8.921, 11.165], [12.322, 7.437, 10.459], [0.068, 10.59, 2.557], [0.143, 0.961, 1.669], [12.561, 2.611, 11.485], [2.535, 1.897, 8.985], [5.33, 0.658, 0.358], [10.854, 12.434, 7.113], [10.985, 7.719, 5.109], [9.333, 2.848, 7.751], [11.161, 4.786, 5.989], [10.838, 2.919, 2.677], [6.537, 6.049, 3.977], [3.012, 7.583, 7.854], [1.35, 5.396, 11.838], [0.475, 0.166, 4.879], [4.406, 8.673, 10.062], [9.071, 6.276, 11.179], [10.24, 12.574, 3.632], [6.805, 9.009, 3.343], [12.17, 9.973, 11.435], [7.518, 1.33, 2.686], [4.216, 12.054, 10.203], [1.697, 9.952, 9.349], [8.876, 10.167, 6.143], [7.465, 0.61, 5.744], [0.071, 12.499, 10.128], [8.081, 4.197, 1.507], [12.48, 2.193, 7.685], [0.887, 3.146, 4.564], [1.799, 4.61, 7.163], [4.129, 8.49, 5.149], [12.135, 7.652, 1.133], [1.953, 11.898, 12.52], [7.665, 11.166, 0.931], [6.062, 4.043, 11.672], [10.316, 1.298, 9.937], [6.727, 6.344, 9.295], [9.142, 11.136, 10.315], [6.499, 10.964, 8.456], [9.703, 6.828, 7.895], [8.655, 3.671, 4.484], [9.812, 9.47, 3.078], [7.265, 0.925, 10.727], [10.804, 11.659, 0.458]]}}, "run_times": ["tight r²SCAN relaxation in our DFT code, 6 runs (97 to 103 atoms): 28 to 105 s each on 16 vCPUs (AMD EPYC, Intel Xeon).", "r²SCAN relaxations in our DFT code at a strain of each sign, 13 runs (97 to 103 atoms): 47 to 329 s each on 16 vCPUs (AMD EPYC, Intel Xeon)."]}